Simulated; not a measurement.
{"formula": "BaSr2Hf2O7", "space_group": "I4/mmm", "property": "Seebeck coefficient against doping and temperature", "of": {"carriers": "holes"}, "method": {"name": "Boltzmann equation at a constant relaxation time, on r²SCAN's bands with spin–orbit coupling", "program": "The DFT code and BoltzTraP2 26.3.1", "known_error": "In our only tests with gaps over 1 eV in r²SCAN, on three oxides and TiCoSb, whose gaps reach 2.2 eV, it fell short of all 14 measured coefficients, typically by a third. Our checks add no k-points between the lines that a note describes, so a value can occasionally be off by several times what they show, above all where many bands cross near an edge, as in a supercell."}, "notes": ["Each mass is that of one parabolic band with as many holes and the same conductivity or Seebeck coefficient.", "The values without an axis are for grains of all orientations side by side.", "While one sign of carrier conducts, the coefficient depends on how the relaxation time changes with energy, and not on its length. The second set of values has scattering in proportion to the density of states, which in doped crystals missed measurements by more, nearly always falling short, and sometimes had the wrong sign.", "Doping only moves the Fermi level in the static crystal's bands, which is crude at 10²¹ per cm³. Phonon drag and polarons are left out, and whether the crystal can be so doped or so heated isn't calculated.", "The remaining notes are on the crystal's structure and ground state.", "The gap in r²SCAN is typically 20 to 30% too narrow, by our tests."], "caution": "Some of these results are doubtful; see the notes after them.", "structure": {"cell": {"a": 4.137, "c": 21.031}, "sites": [["Ba", "2a", 0, 0, 0], ["Sr", "4e", 0, 0, 0.1869], ["Hf", "4e", 0, 0, 0.3986], ["O", "2b", 0, 0, 0.5], ["O", "4e", 0, 0, 0.301], ["O", "8g", 0, 0.5, 0.1008]], "relaxed_in": "r²SCAN", "starting_structure": "a calculated one, made by putting other elements into a structure from the Materials Project or the Crystallography Open Database and relaxing it with the learned potential PET-OMat"}, "values": {"net_doping_per_cm3": [1e+18, 1e+19, 1e+20, 1e+21], "seebeck_coefficient_microvolt_per_K": {"300 K": [633, 435, 244, 111], "600 K": [762, 564, 369, 193], "900 K": [831, 632, 435, 246]}, "seebeck_coefficient_with_scattering_by_density_of_states_microvolt_per_K": {"300 K": [567, 369, 176, 17], "600 K": [670, 472, 275, 96], "900 K": [741, 542, 345, 158]}, "seebeck_coefficient_by_axis_microvolt_per_K": {"a": {"300 K": [638, 440, 249, 115], "600 K": [773, 574, 379, 203], "900 K": [847, 648, 451, 262]}, "c": {"300 K": [629, 431, 239, 106], "600 K": [751, 553, 357, 180], "900 K": [810, 611, 414, 222]}}, "conductivity_over_relaxation_time_1e18_per_ohm_m_s": {"300 K": [0.014, 0.14, 1.4, 9.6], "600 K": [0.009, 0.09, 0.88, 7.5], "900 K": [0.0065, 0.065, 0.64, 5.9]}, "conductivity_over_relaxation_time_by_axis_1e18_per_ohm_m_s": {"a": {"300 K": [0.011, 0.11, 1.1, 7.7], "600 K": [0.0072, 0.072, 0.71, 6.2], "900 K": [0.0056, 0.055, 0.55, 5.2]}, "c": {"300 K": [0.021, 0.21, 2.0, 13], "600 K": [0.013, 0.12, 1.2, 10], "900 K": [0.0084, 0.084, 0.83, 7.4]}}, "fermi_level_below_the_valence_band_top_eV": {"300 K": [-0.13, -0.07, 0.0, 0.09], "600 K": [-0.33, -0.21, -0.09, 0.04], "900 K": [-0.57, -0.39, -0.21, -0.02]}, "conductivity_mass_in_electron_masses": {"300 K": [1.9, 2.0, 2.0, 2.9], "600 K": [3.1, 3.1, 3.2, 3.8], "900 K": [4.3, 4.3, 4.4, 4.8]}, "seebeck_mass_in_electron_masses": {"300 K": [3.0, 3.0, 3.0, 4.1], "600 K": [4.0, 4.0, 4.1, 4.5], "900 K": [4.5, 4.5, 4.6, 4.7]}, "highest_power_factor_over_relaxation_time_1e10_W_per_m_K2_s": {"300 K": 12, "600 K": 28, "900 K": 36}, "doping_at_that_power_factor_per_cm3": {"300 K": 1e+21, "600 K": 1e+21, "900 K": 1e+21}, "seebeck_coefficient_at_that_power_factor_microvolt_per_K": {"300 K": 111, "600 K": 193, "900 K": 246}, "gap_of_these_bands_eV": 4.16}, "ground_state": {"method": "r²SCAN", "program": "dft", "energy_above_hull_meV_per_atom": 12, "magnetic_order": "none"}, "notes_on_the_results": {"notes": ["The bands have a gap of 4.16 eV, against a gap of 4.18 eV without spin–orbit coupling.", "Within 0.3 eV of their top, the valence bands have maxima at the zone-boundary point k = (0.5, 0.5, 0) (2 valleys), at Γ (one valley, 0.09 eV lower), at Γ (one valley, 0.16 eV lower) and at a point near k = (0.35, 0, 0) (4 valleys, 0.26 eV lower). Here k is in the reciprocal axes of the conventional cell. Valleys with a barrier of under 15 meV between them count as one. Where two bands cross, the interpolation can make the crossing look like a valley.", "The sums count the calculated bands' states within 1.2 eV of the band edges, with BoltzTraP2's limit on the Fermi function's argument (fd._FD_XMAX) set to 60. For the second set, our script finds the mean squared velocity at each energy in bins of 0.005 meV, on up to eight randomly shifted k-meshes.", "BoltzTraP2 interpolated the bands from 294 k-points that symmetry leaves distinct, and misses further points near the edges by about 1 meV. The crystal's lattice planes lie up to 10.5 Å apart, so each k-point near a band edge was put on a line of 12 across the zone, at right angles to those planes. As a check, the sums were repeated with lines of half as many, and with a Fourier series that is smoother from one line to the next, each time with other random shifts. That changes the given tables of Seebeck coefficients and conductivities by 4% or less, with a coefficient's size taken as at least 86 μV/K and at most 500.", "The highest power factor is sought among the dopings of 10¹⁷ to 10²¹ per cm³ that give the coefficient the carriers' own sign, and leave the Fermi level within 0.5 eV of the gap. At 300, 600 and 900 K it is still rising at one of those limits."]}, "run_times": {"this_property": ["r²SCAN+SOC single point with band energies, 3 runs (12 atoms, 64 k-points): from 23 s (bands at 30 k-points) to 36 s (bands at 87 k-points) on 16 vCPUs (Intel Xeon), summing to 93 s.", "r²SCAN+SOC single point with band energies (12 atoms, 64 k-points, bands at 160 k-points): 2.5 min on 4 vCPUs (Intel Xeon).", "BoltzTraP2, band interpolation and Boltzmann transport, 3 runs (12 atoms, 16 bands): from 21 s (190 irreducible k-points) to 26 s (294 irreducible k-points) on 4 vCPUs (AMD EPYC), summing to 70 s.", "BoltzTraP2, band interpolation and search for valleys (12 atoms, 16 bands, 140 irreducible k-points): 4 s on 4 vCPUs (AMD EPYC).", "Together these used 40 vCPU-minutes."]}}